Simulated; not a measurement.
{"case": "F as an interstitial at the interface of PtSi(001) on Si(001)", "method": "The results below are calculated by density functional theory, and not measured. Each follows the name of its functional. The learned potential PET-MAD relaxed 353 starting structures. From its lowest, the roomiest holes and displacements of the best, r²SCAN in our DFT code (PAW, 500 eV, Gaussian smearing of 0.1 eV) relaxed 34 to 0.02 eV/Å on a shifted 2×2 k-mesh, and gave the listed sites' values on 4×4. The slab has a dipole correction. Its two ends are held, at the distance that PET-MAD's relaxation or else the clean cell gave, unless r²SCAN's stress across it was over 0.3 GPa and so reset that. HSE06, also in our DFT code, ran on the whole cell at r²SCAN's structures. Its value is its difference from r²SCAN on 2×2, added to r²SCAN's. Taking that on 2×2 with another shift instead moves the energies and shifts that are given by up to 0.02 eV. Band edges are the bulk crystal's in the same functional, placed in the cell by the potential at its atoms. A site has spin only where a moment is given. Nothing has spin–orbit coupling.", "check_against_measurements": "This method failed its check against measurements: r²SCAN missed 14 segregation and partition energies at silicides and germanides by 0.46 eV (root mean square), against 0.28 eV for guessing zero, though nearly all of those rest on one study each and about half weren't at equilibrium. Its shifts at the lowest site missed 22 measured changes in the effective barrier, mostly at unknown densities of dopant, by 0.26 eV, against 0.29 eV for guessing no change, and had the right sign for only 11 of the 15 that were 0.1 eV or more. No measurement tested the segregation energy from the semiconductor's interior, which site is lowest, the barriers themselves, or any value in HSE06 or at the lower density.", "numerical_checks": "In 24 cases at contacts, r²SCAN single points in VASP came within 0.08 eV of our DFT code's for one segregation energy each and any shift, and a finer k-mesh moved those by up to 0.04 eV. A longer search found no lower site for that energy but for a form of Se in Si that only a dense sheet can take. A slab thinner by a fifth moved four dopants' energies at one contact by up to 0.07 eV from the semiconductor's interior and 0.13 eV from the metal's.", "limits": "This is one ordered interface at 0 K, with one dopant atom in each cell. It has no steps, dislocations, vacancies, clusters or second phases, which can dominate a real sample, and nothing tests whether so much of the dopant would dissolve.", "interface": "Calculated figures here are r²SCAN's, unless another method is named. PtSi (MnP type, space group Pnma, with a = 5.61, b = 3.61 and c = 5.95 Å before straining) is laid with its (001) face on Si(001), and its [0 1 0] direction along the semiconductor's [1 0 0]. The semiconductor has r²SCAN's own lattice, and the contact is strained to fit it, by +0.5% along that direction and −3.0% across it. That leaves it under a mean compression of 2.9 GPa, which a relaxed film lacks. That stress raises a dopant's energy inside the contact by about 0.09 eV for each 5 Å³ that it adds, and does the opposite for one that shrinks the crystal. This orientation was picked because it fits a small cell, and needn't be the one in which a real film grows. Inside the contact, atoms have relaxed 0.07 Å (root mean square) off the strained crystal's sites. The Si ends in a plane of 8 Si, with 2 bonds between those atoms. The next plane has 2 Si, and the one over it 6 Si. The bonds from the semiconductor to the contact, up to 1.2 times the sum of the covalent radii, are 10 Si–Si of 2.32 to 2.49 Å and 2 Si–Pt of 2.44 Å. The contact lacks 1 Pt, whose site 2.6 Å over the boundary is empty. The slab has 29 Å of the semiconductor under 15 Å of the contact. The contact's far face is held on the strained crystal's sites, and is bare. Hydrogen closes every bond of the semiconductor's far face. The learned potential PET-MAD searched over where each crystal ends and how the two lie, with single atoms of Pt and Si added or removed, and r²SCAN relaxed 10 of its lowest structures. The lowest of those was taken. Short anneals with that potential then found no lower arrangement of the same atoms. The search may have missed a lower structure, and kept only abrupt ones, so any mixing or further reaction of the two crystals is left out. The structure wasn't compared with a measured one.", "definitions": "The segregation energy is that of the cell with F on the lowest site found at the interface, less that with it on the lowest found in one side's interior, both as an interstitial. It is negative where the dopant prefers the interface, which reaches from about 2.7 Å under the boundary to 3.6 Å over it. The boundary is the height at which Si, below, meets PtSi. The energies in sites count from that lowest site at the interface. Every cell is neutral and has one dopant, so in an interior too the dopants form a sheet. Its carriers can pass to the other side, 1 to 2 nm away, so that reference isn't a bulk crystal's at a set Fermi level. The shift is the doped cell's barrier for electrons less the clean cell's, from the electrostatic potential at the deep atoms of each side, so that it includes any band bending in the first 1 to 2 nm. The barrier for holes changes by as much the other way. A barrier lies between the Fermi level and a band edge of bulk Si, and is negative where the Fermi level is in that band. F was also tried in place of Pt or Si, with DFT only where the potential put that near the lowest. Sites that replace different atoms are compared at the chemical potentials that the crystals Si and PtSi set.", "warnings": ["There is no value at a lower density, so how far the results are from a lone dopant's is untested.", "Some of these results are doubtful; see the notes after them."], "dopant_density_in_1e14_per_cm2": 0.84, "segregation_energy_eV": {"from the interior of Si": {"r2SCAN": -2.02, "HSE06": -1.88}, "from the interior of PtSi": {"r2SCAN": -2.81, "HSE06": -2.8}}, "electron_barrier_shift_eV": {"r2SCAN": -0.03, "HSE06": -0.07}, "lowest_site_at_the_interface": {"relaxed_in": "r2SCAN", "place": "the interface", "sort": "as an interstitial", "height_over_the_boundary_A": -0.2, "neighbours": "1 Si at 1.67 Å"}, "partition_energy_eV": {"inside PtSi less inside Si": {"r2SCAN": 0.79, "HSE06": 0.92}}, "barriers_eV": {"r2SCAN": {"clean": {"for electrons": 0.75, "for holes": 0.03}, "doped": {"for electrons": 0.72, "for holes": 0.06}}, "HSE06": {"clean": {"for electrons": 1.0, "for holes": 0.15}, "doped": {"for electrons": 0.93, "for holes": 0.22}}}, "over_all_sorts_of_site_in_r2SCAN": {"lowest_sort": {"at the interface": "as an interstitial", "inside Si": "as an interstitial", "inside PtSi": "in place of Pt"}, "segregation_energy_eV": {"from the interior of Si": -2.02, "from the interior of PtSi": -1.65}, "electron_barrier_shift_eV": -0.03}, "sites": [{"relaxed_in": "r2SCAN", "place": "the interior of Si", "sort": "as an interstitial", "height_over_the_boundary_A": -16.4, "neighbours": "2 Si at 1.75 Å", "counts_as_the_interface": false, "energy_eV": {"r2SCAN": 2.06}, "raises_the_upper_ends_levels_against_the_lowers_by_eV": {"r2SCAN": 0.87}}, {"relaxed_in": "r2SCAN", "place": "the interior of Si", "sort": "as an interstitial", "height_over_the_boundary_A": -15.0, "neighbours": "2 Si at 1.76 Å", "counts_as_the_interface": false, "energy_eV": {"r2SCAN": 2.02, "HSE06": 1.88}, "raises_the_upper_ends_levels_against_the_lowers_by_eV": {"r2SCAN": 0.85}}, {"relaxed_in": "r2SCAN", "place": "the interface", "sort": "as an interstitial", "height_over_the_boundary_A": -1.2, "neighbours": "2 Si at 1.73 to 1.97 Å", "largest_move_of_another_atom_A": 0.9, "counts_as_the_interface": true, "energy_eV": {"r2SCAN": 0.56}, "electron_barrier_shift_eV": {"r2SCAN": -0.16}}, {"relaxed_in": "r2SCAN", "place": "the interface", "sort": "as an interstitial", "height_over_the_boundary_A": -0.2, "neighbours": "1 Si at 1.67 Å", "counts_as_the_interface": true, "energy_eV": {"r2SCAN": 0.0, "HSE06": 0.0}, "electron_barrier_shift_eV": {"r2SCAN": -0.03, "HSE06": -0.07}}, {"relaxed_in": "r2SCAN", "place": "the interface", "sort": "as an interstitial", "height_over_the_boundary_A": -0.1, "neighbours": "1 Si at 1.65 Å", "largest_move_of_another_atom_A": 0.7, "counts_as_the_interface": true, "energy_eV": {"r2SCAN": 0.3}, "electron_barrier_shift_eV": {"r2SCAN": 0.0}}, {"relaxed_in": "r2SCAN", "place": "the interface", "sort": "as an interstitial", "height_over_the_boundary_A": 0.2, "neighbours": "2 Si at 1.81 to 1.85 Å", "counts_as_the_interface": true, "energy_eV": {"r2SCAN": 0.61}, "electron_barrier_shift_eV": {"r2SCAN": -0.08}}, {"relaxed_in": "r2SCAN", "place": "the interior of PtSi", "sort": "as an interstitial", "height_over_the_boundary_A": 6.2, "neighbours": "2 Si at 1.76 Å", "largest_move_of_another_atom_A": 0.9, "counts_as_the_interface": false, "energy_eV": {"r2SCAN": 2.81, "HSE06": 2.8}}, {"relaxed_in": "r2SCAN", "place": "the interior of PtSi", "sort": "as an interstitial", "height_over_the_boundary_A": 6.5, "neighbours": "2 Si at 1.74 to 1.75 Å", "largest_move_of_another_atom_A": 0.7, "counts_as_the_interface": false, "energy_eV": {"r2SCAN": 2.95}}, {"relaxed_in": "r2SCAN", "place": "the interior of PtSi", "sort": "in place of Pt", "height_over_the_boundary_A": 8.0, "neighbours": "1 Si at 1.61 Å", "replaces_atom": 253, "moved_off_that_site_A": 1.2, "counts_as_the_interface": false, "energy_eV": {"r2SCAN": 1.65}}], "change_in_an_electrons_potential_energy": {"about": "In r²SCAN, with the dopant on that lowest site: the median over the other atoms in slices of 4 Å, against the deep atoms of Si.", "height_over_the_boundary_A": [-29, -27, -22, -18, -14, -10, -6, -2, 2, 6, 10, 14], "eV": [0.0, 0.0, 0.0, 0.0, 0.0, -0.01, -0.01, -0.02, 0.01, 0.03, 0.03, 0.03]}, "structures": {"about": "Cartesian positions in Å, both relaxed in r²SCAN. The doped one has the lowest site at the interface, and began from PET-MAD's relaxed structure. Atoms count from 1.", "cell": [[7.6993, 7.6993, 0.0], [-7.6993, 7.6993, 0.0], [0.0, 0.0, 58.7705]], "boundary_z": 37.02, "held_atoms": [1, 2, 9, 10, 17, 18, 25, 26, 33, 34, 41, 42, 49, 50, 57, 58, 65, 66, 67, 68, 69, 70, 71, 72, 73, 74, 75, 76, 77, 78, 79, 80, 245, 246, 247, 248, 258, 259, 260, 261, 271, 272, 273, 274, 284, 285, 286, 287, 297, 298, 299, 300, 310, 311, 312, 313], "clean": ["Si 7.388 7.701 7.873", "Si 0.037 1.927 9.159", "Si -5.742 5.777 10.518", "Si -5.779 7.702 11.878", "Si 3.845 11.553 13.239", "Si -3.850 5.779 14.600", "Si -1.925 1.930 15.961", "Si -1.925 3.855 17.322", "Si -0.311 3.851 7.873", "Si 0.037 5.776 9.159", "Si -5.742 9.627 10.518", "Si 1.921 3.853 11.878", "Si -3.854 7.703 13.239", "Si -3.850 9.629 14.600", "Si -1.925 5.780 15.960", "Si -1.925 7.705 17.322", "Si 3.539 11.551 7.873", "Si -3.813 5.776 9.159", "Si -1.892 1.928 10.518", "Si -1.929 3.853 11.878", "Si 7.695 7.703 13.239", "Si -0.001 1.929 14.599", "Si -5.775 5.780 15.960", "Si -5.775 7.705 17.321", "Si -4.161 7.701 7.873", "Si -3.813 9.626 9.159", "Si -1.892 5.777 10.518", "Si -1.929 7.702 11.878", "Si -0.004 3.854 13.239", "Si 0.000 5.779 14.599", "Si 1.924 1.930 15.960", "Si 1.924 3.855 17.322", "Si 3.538 3.851 7.873", "Si 3.886 5.776 9.159", "Si -1.892 9.627 10.518", "Si -1.929 11.552 11.878", "Si -0.004 7.703 13.239", "Si -0.001 9.629 14.599", "Si 1.924 5.780 15.961", "Si 1.924 7.705 17.322", "Si 3.538 7.701 7.873", "Si 3.886 9.626 9.159", "Si -1.892 13.477 10.518", "Si 5.770 7.702 11.878", "Si -0.004 11.553 13.239", "Si -0.001 13.478 14.599", "Si 1.924 9.629 15.960", "Si 1.924 11.555 17.322", "Si -0.311 7.701 7.873", "Si 0.037 9.626 9.159", "Si 1.957 5.777 10.518", "Si 1.921 7.703 11.878", "Si 3.845 3.854 13.239", "Si 3.849 5.779 14.600", "Si -1.925 9.629 15.961", "Si -1.925 11.555 17.322", "Si -0.311 11.551 7.873", "Si 0.037 13.476 9.159", "Si 1.957 9.627 10.518", "Si 1.921 11.552 11.878", "Si 3.845 7.703 13.239", "Si 3.849 9.629 14.600", "Si 5.774 5.780 15.960", "Si 5.774 7.705 17.322", "H 5.915 7.701 7.670", "H -7.444 7.701 6.500", "H 0.256 3.851 6.500", "H -1.784 3.851 7.670", "H -3.594 3.851 6.500", "H 2.065 11.551 7.670", "H -3.594 7.701 6.500", "H -5.634 7.701 7.670", "H 2.065 3.851 7.670", "H -3.594 11.551 6.500", "H 4.105 7.701 6.500", "H 2.065 7.701 7.670", "H 0.256 7.701 6.500", "H -1.784 7.701 7.670", "H 0.256 11.551 6.500", "H -1.784 11.551 7.670", "Si 0.000 0.006 18.683", "Si 0.000 1.931 20.044", "Si -5.773 5.782 21.406", "Si -5.771 7.707 22.766", "Si -3.847 3.858 24.129", "Si -3.846 5.784 25.489", "Si -1.915 1.934 26.848", "Si -1.909 3.861 28.206", "Si 0.001 15.401 29.560", "Si 0.000 3.856 18.683", "Si 0.001 5.781 20.044", "Si 1.926 1.932 21.404", "Si 1.927 3.857 22.764", "Si -3.847 7.709 24.129", "Si -3.844 9.634 25.490", "Si -1.916 5.784 26.846", "Si -1.918 7.703 28.215", "Si 0.007 3.853 29.586", "Si -3.850 3.856 18.682", "Si -3.849 5.780 20.043", "Si -1.924 1.932 21.406", "Si -1.923 3.858 22.767", "Si 0.003 0.008 24.125", "Si 0.005 1.933 25.485", "Si -5.773 5.782 26.847", "Si -5.772 7.709 28.203", "Si 3.857 11.541 29.546", "Si -3.850 7.705 18.682", "Si -3.849 9.631 20.043", "Si -1.925 5.781 21.404", "Si -1.924 7.706 22.765", "Si 0.003 3.859 24.126", "Si 0.006 5.784 25.487", "Si 1.930 1.936 26.847", "Si 1.927 3.855 28.216", "Si -3.851 7.690 29.564", "Si 3.850 3.856 18.683", "Si 3.850 5.782 20.043", "Si -1.925 9.632 21.405", "Si -1.925 11.558 22.765", "Si 0.000 7.708 24.125", "Si -0.004 9.632 25.486", "Si 1.925 5.785 26.858", "Si 1.925 7.717 28.214", "Si 3.853 3.867 29.574", "Si 3.849 7.706 18.683", "Si 3.850 9.631 20.044", "Si 5.774 5.783 21.405", "Si 5.774 7.708 22.768", "Si -0.002 11.558 24.127", "Si 0.000 13.483 25.488", "Si 1.916 9.636 26.847", "Si 1.917 11.558 28.210", "Si 3.849 7.732 29.575", "Si 0.000 7.706 18.683", "Si 0.000 9.631 20.044", "Si 1.926 5.783 21.405", "Si 1.926 7.709 22.766", "Si 3.850 3.858 24.127", "Si 3.846 5.782 25.489", "Si -1.922 9.635 26.859", "Si -1.921 11.568 28.214", "Si 0.005 7.715 29.582", "Si 0.000 11.556 18.683", "Si 0.001 13.481 20.045", "Si 1.926 9.633 21.405", "Si 1.926 11.557 22.768", "Si 3.849 7.710 24.131", "Si 3.851 9.636 25.495", "Si 5.770 5.785 26.845", "Si 5.772 7.707 28.208", "Si -0.003 11.584 29.586", "Si -0.026 1.907 30.930", "Si 1.952 13.450 32.328", "Si -5.702 7.692 33.640", "Si -3.805 3.866 35.079", "Si -3.688 5.878 36.308", "Si 0.020 5.785 30.943", "Si -5.782 9.588 32.236", "Si 1.932 3.808 33.561", "Si -3.766 7.810 35.014", "Si -3.224 9.709 36.348", "Si -3.864 5.743 30.907", "Si 5.778 9.621 32.353", "Si -1.896 3.865 33.688", "Si -7.620 7.648 34.977", "Si 0.213 1.956 36.176", "Si -3.842 9.621 30.907", "Si -1.943 5.735 32.245", "Si -1.926 7.652 33.565", "Si 0.083 3.948 34.993", "Si 0.628 5.841 36.339", "Si 3.851 5.810 30.923", "Si -1.924 9.634 32.275", "Si -1.957 11.607 33.585", "Si -0.029 7.664 34.933", "Si -0.787 9.536 36.165", "Si 3.867 9.655 30.955", "Si 5.760 5.849 32.297", "Si 5.735 7.719 33.777", "Si -0.129 11.524 35.057", "Si -0.045 13.456 36.441", "Si 0.006 9.655 30.932", "Si 1.953 5.812 32.312", "Si 1.931 7.794 33.654", "Si 3.827 3.830 34.933", "Si 3.072 5.700 36.180", "Si 0.013 13.511 30.965", "Si 1.931 9.691 32.297", "Si 1.902 11.555 33.764", "Si 3.755 7.747 35.186", "Si 3.790 9.749 36.647", "Pt 0.093 6.270 38.673", "Pt 3.129 5.503 41.977", "Pt -2.775 11.153 42.594", "Pt 1.738 3.977 39.508", "Si 2.109 6.350 39.981", "Si 3.740 4.859 38.265", "Si -4.591 10.529 41.111", "Pt -3.806 10.092 38.690", "Pt -0.753 9.310 41.949", "Pt 1.087 7.320 42.585", "Pt -2.132 7.778 39.494", "Si -1.748 10.164 39.949", "Si -0.088 8.738 38.258", "Si -0.755 6.728 41.108", "Si 6.038 9.318 37.501", "Pt -2.739 3.463 39.058", "Pt 0.606 2.972 42.001", "Pt -5.290 8.627 42.569", "Pt -0.483 1.854 39.667", "Si -0.611 4.237 40.066", "Si 1.564 1.822 38.108", "Si -7.222 8.011 41.266", "Si 2.033 13.358 37.536", "Pt -6.547 7.315 39.065", "Pt -3.389 6.690 41.875", "Pt -1.451 4.789 42.484", "Si -4.453 7.938 39.997", "Si -2.215 5.683 38.151", "Si -3.489 4.249 41.149", "Pt 2.264 8.470 38.983", "Pt 5.771 8.152 41.946", "Pt -0.234 13.695 42.609", "Pt 4.494 6.758 39.697", "Si 4.357 9.133 40.195", "Si 6.459 7.060 38.195", "Si -2.095 13.064 41.233", "Pt -1.598 12.302 38.996", "Pt 1.892 11.986 41.955", "Pt 3.638 9.868 42.587", "Pt 0.654 10.643 39.713", "Si 0.496 13.011 40.188", "Si 2.595 11.126 38.342", "Si 1.773 9.237 41.227", "Si 1.165 4.891 43.258", "Pt -0.154 6.008 44.914", "Pt 3.211 5.586 47.955", "Pt -2.737 11.175 48.561", "Pt 1.944 4.250 45.627", "Si 1.220 4.907 49.340", "Si 1.852 6.658 46.273", "Si 3.841 4.803 44.258", "Si -4.641 10.587 47.260", "Pt -0.097 6.026 50.924", "Pt 1.828 4.101 51.614", "Si 1.853 6.643 52.270", "Si 3.778 4.718 50.268", "Si -2.737 8.671 43.203", "Pt -3.993 9.844 44.934", "Pt -0.635 9.436 47.956", "Pt 1.109 7.326 48.557", "Pt -1.909 8.081 45.610", "Si -2.631 8.755 49.337", "Si -2.002 10.489 46.275", "Si -0.016 8.648 44.250", "Si -0.800 6.741 47.256", "Pt -3.946 9.876 50.924", "Pt -2.021 7.951 51.614", "Si -1.996 10.492 52.270", "Si -0.071 8.567 50.268", "Si -1.404 2.366 43.216", "Pt -2.714 3.455 44.885", "Pt 0.645 3.017 47.959", "Pt -5.308 8.605 48.561", "Pt -0.613 1.698 45.609", "Si -1.346 2.341 49.339", "Si -0.722 4.101 46.263", "Si 1.294 2.256 44.241", "Si -7.219 8.039 47.262", "Pt -2.663 3.460 50.924", "Pt -0.738 1.535 51.614", "Si -0.713 4.076 52.270", "Si 1.212 2.151 50.268", "Si -5.297 6.191 43.237", "Pt -6.585 7.283 44.915", "Pt -3.208 6.861 47.957", "Pt -1.457 4.755 48.557", "Pt -4.468 5.541 45.592", "Si -5.197 6.188 49.341", "Si -4.574 7.943 46.271", "Si -2.571 6.098 44.188", "Si -3.363 4.194 47.247", "Pt -6.513 7.309 50.924", "Pt -4.588 5.385 51.614", "Si -4.563 7.926 52.270", "Si -2.638 6.001 50.268", "Si 3.737 7.454 43.221", "Pt 2.404 8.555 44.925", "Pt 5.777 8.159 47.954", "Pt -0.178 13.740 48.551", "Pt 4.525 6.826 45.604", "Si 3.786 7.479 49.333", "Si 4.422 9.238 46.248", "Si 6.399 7.413 44.230", "Si -2.083 13.161 47.250", "Pt 2.470 8.593 50.924", "Pt 4.395 6.668 51.614", "Si 4.420 9.209 52.270", "Si 6.345 7.284 50.268", "Si -0.152 11.267 43.215", "Pt -1.460 12.380 44.933", "Pt 1.931 12.009 47.949", "Pt 3.676 9.900 48.542", "Pt 0.671 10.666 45.599", "Si -0.060 11.325 49.337", "Si 0.550 13.070 46.258", "Si 2.553 11.247 44.225", "Si 1.770 9.313 47.250", "Pt -1.380 12.442 50.924", "Pt 0.545 10.517 51.614", "Si 0.570 13.059 52.270", "Si 2.495 11.134 50.268"], "doped": ["Si 7.388 7.701 7.772", "Si 0.037 1.927 9.058", "Si -5.740 5.777 10.417", "Si -5.769 7.702 11.776", "Si 3.857 11.551 13.137", "Si -3.832 5.777 14.497", "Si -1.905 1.927 15.858", "Si -1.898 3.852 17.218", "Si -0.311 3.851 7.772", "Si 0.037 5.776 9.057", "Si -5.740 9.626 10.417", "Si 1.930 3.852 11.776", "Si -3.842 7.702 13.137", "Si -3.832 9.627 14.497", "Si -1.905 5.777 15.858", "Si -1.898 7.702 17.218", "Si 3.539 11.551 7.772", "Si -3.813 5.776 9.057", "Si -1.891 1.927 10.417", "Si -1.919 3.852 11.776", "Si 7.707 7.702 13.136", "Si 0.017 1.927 14.497", "Si -5.755 5.777 15.858", "Si -5.749 7.702 17.218", "Si -4.161 7.701 7.772", "Si -3.813 9.626 9.057", "Si -1.890 5.777 10.416", "Si -1.919 7.702 11.776", "Si 0.008 3.852 13.136", "Si 0.017 5.777 14.497", "Si 1.944 1.928 15.858", "Si 1.951 3.852 17.219", "Si 3.538 3.851 7.772", "Si 3.886 5.776 9.057", "Si -1.890 9.626 10.416", "Si -1.919 11.551 11.776", "Si 0.007 7.702 13.136", "Si 0.017 9.627 14.497", "Si 1.944 5.777 15.858", "Si 1.951 7.702 17.219", "Si 3.538 7.701 7.772", "Si 3.886 9.626 9.057", "Si -1.891 13.476 10.417", "Si 5.780 7.702 11.776", "Si 0.007 11.551 13.136", "Si 0.017 13.476 14.497", "Si 1.944 9.627 15.858", "Si 1.950 11.552 17.219", "Si -0.311 7.701 7.772", "Si 0.037 9.626 9.057", "Si 1.959 5.777 10.417", "Si 1.930 7.702 11.776", "Si 3.857 3.852 13.137", "Si 3.867 5.777 14.497", "Si -1.905 9.627 15.858", "Si -1.899 11.552 17.219", "Si -0.311 11.551 7.772", "Si 0.037 13.476 9.058", "Si 1.959 9.626 10.417", "Si 1.930 11.551 11.776", "Si 3.857 7.702 13.137", "Si 3.867 9.627 14.497", "Si 5.794 5.777 15.857", "Si 5.801 7.702 17.218", "H 5.915 7.701 7.569", "H -7.444 7.701 6.399", "H 0.256 3.851 6.399", "H -1.784 3.851 7.569", "H -3.594 3.851 6.399", "H 2.065 11.551 7.569", "H -3.594 7.701 6.399", "H -5.634 7.701 7.569", "H 2.065 3.851 7.569", "H -3.594 11.551 6.399", "H 4.105 7.701 6.399", "H 2.065 7.701 7.569", "H 0.256 7.701 6.399", "H -1.784 7.701 7.569", "H 0.256 11.551 6.399", "H -1.784 11.551 7.569", "Si 0.028 0.003 18.580", "Si 0.035 1.927 19.941", "Si -5.736 5.777 21.302", "Si -5.728 7.703 22.662", "Si -3.803 3.853 24.025", "Si -3.796 5.778 25.386", "Si -1.862 1.929 26.744", "Si -1.851 3.857 28.102", "Si 0.061 15.400 29.460", "Si 0.028 3.852 18.580", "Si 0.035 5.778 19.941", "Si 1.963 1.927 21.299", "Si 1.970 3.852 22.660", "Si -3.802 7.704 24.026", "Si -3.793 9.629 25.388", "Si -1.863 5.777 26.739", "Si -1.857 7.695 28.106", "Si 0.064 3.848 29.488", "Si -3.821 3.852 18.579", "Si -3.815 5.777 19.939", "Si -1.888 1.928 21.302", "Si -1.881 3.853 22.663", "Si 0.048 0.003 24.020", "Si 0.056 1.929 25.380", "Si -5.723 5.776 26.742", "Si -5.716 7.702 28.098", "Si 3.914 11.536 29.439", "Si -3.821 7.702 18.579", "Si -3.814 9.627 19.939", "Si -1.888 5.777 21.301", "Si -1.882 7.702 22.662", "Si 0.049 3.853 24.020", "Si 0.058 5.778 25.380", "Si 1.981 1.930 26.744", "Si 1.983 3.849 28.115", "Si -3.789 7.683 29.452", "Si 3.878 3.853 18.579", "Si 3.885 5.778 19.940", "Si -1.888 9.627 21.301", "Si -1.882 11.552 22.661", "Si 0.045 7.702 24.020", "Si 0.047 9.626 25.382", "Si 1.977 5.777 26.754", "Si 1.985 7.709 28.110", "Si 3.917 3.864 29.466", "Si 3.878 7.702 18.579", "Si 3.885 9.627 19.939", "Si 5.811 5.779 21.302", "Si 5.816 7.703 22.665", "Si 0.045 11.550 24.019", "Si 0.054 13.475 25.377", "Si 1.969 9.629 26.745", "Si 1.972 11.552 28.108", "Si 3.923 7.712 29.456", "Si 0.028 7.702 18.580", "Si 0.035 9.627 19.941", "Si 1.963 5.778 21.302", "Si 1.970 7.704 22.663", "Si 3.895 3.853 24.023", "Si 3.897 5.776 25.386", "Si -1.868 9.629 26.754", "Si -1.860 11.564 28.109", "Si 0.065 7.706 29.478", "Si 0.028 11.552 18.580", "Si 0.035 13.477 19.942", "Si 1.963 9.627 21.300", "Si 1.970 11.551 22.662", "Si 3.893 7.705 24.029", "Si 3.901 9.631 25.392", "Si 5.830 5.776 26.734", "Si 5.840 7.696 28.094", "Si 0.056 11.576 29.489", "Si 0.040 1.905 30.838", "Si 2.017 13.457 32.215", "Si -5.619 7.716 33.523", "Si -3.735 3.896 34.963", "Si -3.679 5.883 36.244", "Si 0.085 5.781 30.846", "Si -5.698 9.603 32.123", "Si 2.027 3.808 33.477", "Si -3.702 7.815 34.939", "Si -3.166 9.711 36.293", "Si -3.797 5.742 30.800", "Si 5.836 9.623 32.256", "Si -1.812 3.871 33.596", "Si -7.555 7.708 34.821", "Si 0.253 1.971 36.109", "Si -3.770 9.615 30.789", "Si -1.878 5.733 32.146", "Si -1.867 7.641 33.482", "Si 0.172 3.951 34.903", "Si 0.691 5.831 36.282", "Si 3.915 5.802 30.823", "Si -1.868 9.618 32.176", "Si -1.885 11.586 33.485", "Si 0.030 7.642 34.854", "Si -0.717 9.514 36.091", "Si 3.952 9.632 30.822", "Si 5.821 5.841 32.204", "Si 5.772 7.722 33.677", "Si 0.033 11.404 34.831", "Si 0.217 13.378 36.011", "Si 0.068 9.642 30.831", "Si 2.022 5.804 32.219", "Si 1.994 7.778 33.570", "Si 3.913 3.839 34.873", "Si 3.144 5.689 36.153", "Si 0.071 13.510 30.865", "Si 2.028 9.638 32.152", "Si 2.033 11.505 33.572", "Si 3.801 7.747 35.128", "Si 3.782 9.806 36.524", "Pt 0.092 6.255 38.609", "Pt 3.116 5.527 41.990", "Pt -2.817 11.137 42.615", "Pt 1.717 3.921 39.468", "Si 2.134 6.241 39.922", "Si 3.735 4.832 38.283", "Si -4.587 10.493 41.077", "Pt -3.808 10.042 38.643", "Pt -0.772 9.317 41.949", "Pt 1.049 7.320 42.594", "Pt -2.163 7.714 39.445", "Si -1.701 10.028 39.869", "Si -0.078 8.706 38.209", "Si -0.764 6.724 41.086", "Si 6.029 9.544 37.407", "Pt -2.750 3.464 39.040", "Pt 0.622 2.989 41.999", "Pt -5.298 8.614 42.561", "Pt -0.425 1.877 39.664", "Si -0.622 4.269 40.067", "Si 1.590 1.767 38.040", "Si -7.219 7.992 41.262", "Si 2.027 13.366 37.474", "Pt -6.608 7.265 39.023", "Pt -3.405 6.679 41.863", "Pt -1.465 4.791 42.479", "Si -4.485 7.869 39.958", "Si -2.211 5.647 38.098", "Si -3.509 4.264 41.133", "Pt 2.209 8.404 39.046", "Pt 5.771 8.182 41.939", "Pt -0.239 13.707 42.633", "Pt 4.509 6.775 39.728", "Si 4.287 9.153 40.195", "Si 6.392 7.532 38.505", "Si -2.124 13.068 41.301", "Pt -1.681 12.194 39.169", "Pt 1.862 11.971 41.943", "Pt 3.622 9.879 42.579", "Pt 0.669 10.631 39.673", "Si 0.436 12.985 40.190", "Si 2.589 11.110 38.269", "Si 1.740 9.233 41.246", "Si 1.158 4.902 43.261", "Pt -0.173 6.002 44.921", "Pt 3.200 5.582 47.958", "Pt -2.744 11.176 48.556", "Pt 1.918 4.240 45.636", "Si 1.211 4.902 49.338", "Si 1.840 6.656 46.269", "Si 3.816 4.795 44.269", "Si -4.650 10.584 47.260", "Pt -0.097 6.026 50.924", "Pt 1.828 4.101 51.614", "Si 1.853 6.643 52.271", "Si 3.778 4.718 50.268", "Si -2.752 8.666 43.201", "Pt -4.018 9.832 44.936", "Pt -0.650 9.431 47.956", "Pt 1.102 7.327 48.552", "Pt -1.926 8.075 45.614", "Si -2.642 8.749 49.334", "Si -2.019 10.484 46.271", "Si -0.036 8.647 44.256", "Si -0.810 6.737 47.257", "Pt -3.946 9.876 50.924", "Pt -2.021 7.951 51.614", "Si -1.996 10.492 52.271", "Si -0.071 8.567 50.268", "Si -1.401 2.383 43.206", "Pt -2.723 3.454 44.880", "Pt 0.632 3.006 47.961", "Pt -5.310 8.605 48.563", "Pt -0.626 1.692 45.601", "Si -1.355 2.332 49.339", "Si -0.737 4.095 46.267", "Si 1.282 2.250 44.232", "Si -7.227 8.043 47.262", "Pt -2.663 3.460 50.924", "Pt -0.738 1.535 51.614", "Si -0.713 4.076 52.271", "Si 1.212 2.151 50.268", "Si -5.319 6.184 43.223", "Pt -6.591 7.280 44.920", "Pt -3.222 6.848 47.955", "Pt -1.463 4.753 48.559", "Pt -4.483 5.529 45.580", "Si -5.209 6.180 49.339", "Si -4.589 7.933 46.273", "Si -2.586 6.099 44.182", "Si -3.372 4.197 47.244", "Pt -6.513 7.309 50.924", "Pt -4.588 5.385 51.614", "Si -4.563 7.926 52.271", "Si -2.638 6.001 50.268", "Si 3.730 7.470 43.213", "Pt 2.391 8.557 44.921", "Pt 5.761 8.151 47.951", "Pt -0.179 13.746 48.553", "Pt 4.504 6.820 45.601", "Si 3.779 7.476 49.333", "Si 4.410 9.238 46.244", "Si 6.380 7.416 44.234", "Si -2.091 13.167 47.254", "Pt 2.470 8.593 50.924", "Pt 4.395 6.668 51.614", "Si 4.420 9.209 52.271", "Si 6.345 7.284 50.268", "Si -0.187 11.269 43.212", "Pt -1.474 12.381 44.938", "Pt 1.913 11.999 47.944", "Pt 3.673 9.906 48.540", "Pt 0.654 10.660 45.600", "Si -0.071 11.321 49.335", "Si 0.535 13.070 46.256", "Si 2.534 11.242 44.223", "Si 1.762 9.315 47.250", "Pt -1.380 12.442 50.924", "Pt 0.545 10.517 51.614", "Si 0.570 13.059 52.271", "Si 2.495 11.134 50.268", "F -1.253 13.357 36.799"]}, "notes_on_the_results": {"warnings": ["In r²SCAN the Fermi level of the clean cell lies at or past a band edge of Si. Carriers then limit the shift, which depends on the method's gap and the slab's thickness.", "Inside PtSi, r²SCAN puts F 1.16 eV lower in place of Pt, so the main value from there isn't counted from its lowest site."]}, "run_times": ["r²SCAN relaxation in our DFT code, 40 runs (313 to 314 atoms): 563 to 1,629 s each on 16 vCPUs (AMD EPYC).", "search of the dopant's sites with the learned potential PET-MAD (313 atoms): 2,802 s on 16 vCPUs (AMD EPYC).", "r²SCAN single point in our DFT code, 10 runs (2 to 314 atoms): 3 to 389 s each on 16 vCPUs (AMD EPYC).", "r²SCAN relaxation in our DFT code, 2 runs (314 atoms): 2,750 to 2,870 s each on 32 vCPUs (AMD EPYC).", "r²SCAN single point in our DFT code, 12 runs (313 to 314 atoms): 369 to 606 s each on 32 vCPUs (AMD EPYC).", "HSE06 single point in our DFT code, 8 runs (313 to 314 atoms): 331 to 655 s each on 60 vCPUs (AMD EPYC, Intel Xeon).", "r²SCAN band edges of a bulk crystal in our DFT code, 2 runs (2 atoms): 5 s each on 16 vCPUs (AMD EPYC).", "HSE06 band edges of a bulk crystal in our DFT code (2 atoms): 7 s on 16 vCPUs (AMD EPYC)."]}